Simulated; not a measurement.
{"film": "amorphous In–Ga–Zn oxide (In:Ga:Zn = 1:3:6)", "defect": "one added H", "method": "Plane-wave PAW DFT in VASP 6.6.1, with the potentials In_d, Ga_d_GW, Zn, O and H, at 450 eV, in a periodic amorphous cell of about 72 metal atoms, made self-consistent at the one k-point (¼, ¼, ¼). Each run begins with a rough one in PBEsol, which in a charged cell gives a BRMIX warning, as it starts from neutral atoms. Every run is a single point at a structure that r²SCAN relaxed in our DFT code, in a cell that a learned potential had quenched. A defect's structure is a minimum from a search about one site. It needn't be the lowest there, nor its charge the stable one. The cell has one defect for about 100 O, and a uniform background cancels any charge. Its O are matched to the perfect film's by the least movement, which also names any vacant site, and a distance from the defect is from the nearest of that site and its H. r²SCAN and LAK are meta-GGAs, and HSE06 is a screened hybrid. A quadrupole coupling, as NMR sees it, is C_Q = eQV_zz/h, where V_zz is the largest principal value in size of the electric field gradient at the nucleus, with the atoms at rest and no spin. η is that tensor's asymmetry, from 0 to 1, and near 1 the sign of C_Q means little. Q is 2.85783 for ²H, −25.58 for ¹⁷O, 772 for ¹¹⁵In, 107 for ⁷¹Ga and 122 for ⁶⁷Zn, in mb (Pyykkö, Mol. Phys. 116, 1328, 2018), the last good to 8%. The cores are frozen, so their polarisation is left out. The atoms described are any H, any hydroxyl's O, the nearest metal to any H on metal and, where electrons are trapped, the nearby metal or pair of metals whose spheres gain most s electrons in r²SCAN. Beside an H, those must also match the metals that hold the electrons in our DFT code. If that leaves no O or no metal, the most changed one is added, which is that within 4 Å whose 1s level the defect moves most, up or down. In, Ga and Zn count as bonded to O within 2.65, 2.35 and 2.5 Å, and to H within 2.45, 2.2 and 2.25, and H to O within 1.3.", "film's_making": "The film is modelled by 8 cubic, periodic and stoichiometric cells of 154 atoms, with no surface and no hydrogen of their own. A learned potential cooled each from a melt, at 10 K/ps from 1,900 to 700 K, at no pressure. r²SCAN relaxed the cells to zero pressure, though a cube keeps a shear stress of about 1 GPa, and aged them: it put a vacancy (neutral, and +2) or a proton at each O, or a hydride beside each metal atom, relaxed, undid that and relaxed again, and kept any form that was over 0.04 eV lower with no O–O or metal–metal bond. A wider search can still find lower ones. A sputtered or ALD film isn't made so, and its structure may differ.", "known_errors": "Against PySCF's r²SCAN with all electrons in 11 small molecules, the gradients at In, Ga and Zn were on average 10 to 12% too small with the usual potentials, and 2 to 4% with semicore ones, which free the next s and p shells. With either they were about 4% too small at O, and 3% too large at H. In four cells of amorphous InGaZnO₄, semicore potentials raised In's by 10%, Ga's by 9% and Zn's by 4%. No value here is corrected for that. In five defects' cells with the usual potentials, a cutoff of 600 eV or four k-points moved an element's in r²SCAN by under 1% on average. No larger cell was tried, and no second code has repeated a film.", "lab_check": "Against seven measured couplings of Zn, Ga and O in crystalline oxides and hydroxides, r²SCAN's median miss was 20%, which misses our bar of 15%, LAK's 20% and HSE06's 18%. r²SCAN's were 20 to 26% too small at three Ga, 43% at the one Zn, and up to 17% too large at three O. With semicore potentials, which we tried afterwards, its median miss was 18%. We found none at In or H, or in a film.", "series": "Quadrupole couplings: added H atoms in amorphous In–Ga–Zn oxide (In:Ga:Zn = 1:3:6)", "cell": {"name": "cell 8, site 78", "atoms_with_no_defect": "In7 Ga21 Zn42 O84", "side_Å": 12.48, "film's_density_g/cm³": 5.44}, "charge": "+1", "hydrogen_is": "a hydroxyl", "atoms_within_4_Å_of_the_defect_or_described_below,_by_their_numbers_in_this_cell,_xyz_in_Å": "H 154: 0.00 0.00 0.00; O 149: 0.26 -0.77 0.57; O 76: -0.54 1.10 -1.28; Zn 31: 0.86 -1.93 -0.87; Zn 35: 1.67 -0.01 1.76; Zn 51: -1.33 -0.96 1.89; O 122: -1.22 -1.68 -1.61; O 140: -1.99 1.17 1.35; Ga 9: -0.69 -0.18 -2.66; Zn 48: -2.30 1.59 -0.49; Zn 68: -0.38 1.91 2.09; O 78: 1.54 1.99 1.49; O 71: 2.96 0.19 0.03; O 84: -0.14 0.10 3.05; Ga 11: 0.30 2.70 -1.73; Zn 61: -3.05 -1.57 -0.62; Ga 13: 2.81 2.06 0.14; O 100: 1.98 -1.83 -2.35; O 91: 2.13 2.66 -1.49; O 93: -3.11 -1.63 1.37; O 127: -3.60 0.31 -1.28; O 106: 0.69 0.31 -3.76; O 111: 0.61 -3.78 -0.45; O 92: -0.12 3.88 -0.28", "nuclei": [{"nucleus": "²H of atom 154", "is": "a hydroxyl's H", "neighbours_(and_how_many_O_each_metal_has)": "nearest O at 0.991 and 1.77 Å; its O has Zn at 1.94 Å (4 O), Zn at 1.99 Å (5 O), Zn at 2.07 Å (5 O)", "C_Q_MHz": {"r²SCAN": 0.214, "LAK": 0.213, "HSE06": 0.215}, "η": {"r²SCAN": 0.04, "LAK": 0.05, "HSE06": 0.04}}, {"nucleus": "¹⁷O of atom 149", "is": "a hydroxyl's O", "neighbours_(and_how_many_O_each_metal_has)": "Zn at 1.94 Å (4 O), Zn at 1.99 Å (5 O), Zn at 2.07 Å (5 O); H at 0.991 Å", "from_the_defect_Å": 0.99, "in_the_perfect_film": "Zn at 1.84 Å (4 O), Zn at 1.87 Å (5 O), Zn at 1.93 Å (5 O)", "moved_from_there_Å": 0.78, "in_the_perfect_film_in_r²SCAN": {"C_Q_MHz": 3.48, "η": 0.2}, "C_Q_MHz": {"r²SCAN": -4.63, "LAK": -5.0, "HSE06": -4.67}, "η": {"r²SCAN": 0.32, "LAK": 0.28, "HSE06": 0.33}}, {"nucleus": "⁶⁷Zn of atom 51", "is": "the most changed metal within 4 Å", "neighbours": "O at 1.97, 1.98, 2.07, 2.23 and 2.29 Å; nearest metal Zn at 2.88 Å", "from_the_defect_Å": 2.5, "in_the_perfect_film": "O at 1.93, 2.00, 2.03, 2.22 and 2.45 Å; nearest metal Zn at 2.91 Å", "moved_from_there_Å": 0.17, "in_the_perfect_film_in_r²SCAN": {"C_Q_MHz": 22.3, "η": 0.73}, "C_Q_MHz": {"r²SCAN": -25.7, "LAK": -26.3, "HSE06": -27.0}, "η": {"r²SCAN": 0.17, "LAK": 0.18, "HSE06": 0.15}}], "other_atoms_within_4_Å": {"columns": "the atom (and its neighbours), its distance from the defect in Å, C_Q in MHz in the perfect film in r²SCAN, the same here in r²SCAN, LAK and HSE06, and η here in r²SCAN", "rows": ["O 76 (Ga2Zn) 1.77 4.05 -3.10 -2.95 -3.26 0.87", "Zn 31 (4 O) 2.28 -37.2 36.7 37.3 37.4 0.44", "Zn 35 (5 O) 2.43 -30.6 -20.4 -20.5 -21.0 0.46", "O 122 (InGaZn2) 2.63 4.50 4.98 4.72 5.12 0.82", "O 140 (GaZn3) 2.68 2.57 2.12 1.98 2.21 0.76", "Ga 9 (4 O) 2.75 20.4 20.5 20.6 21.1 0.73", "Zn 48 (4 O) 2.84 -15.4 -16.9 -17.2 -17.7 0.12", "Zn 68 (4 O) 2.85 -21.2 23.7 24.1 -24.4 0.98", "O 78 (GaZn3) 2.93 -3.83 -3.82 -3.66 -3.95 0.68", "O 71 (Ga2Zn2) 2.96 -2.41 -2.41 -2.26 -2.55 0.48", "O 84 (GaZn3) 3.05 3.57 2.66 2.43 2.80 0.76", "Ga 11 (4 O) 3.22 16.0 14.5 14.7 15.2 0.79", "Zn 61 (4 O) 3.48 17.8 16.5 16.8 16.8 0.15", "Ga 13 (4 O) 3.49 9.1 10.3 10.5 10.9 0.88", "O 100 (Zn3) 3.58 4.34 4.39 4.15 4.49 0.30", "O 91 (Ga2Zn) 3.72 4.95 4.99 4.65 5.18 0.65", "O 93 (InZn3) 3.77 4.89 4.62 4.41 4.73 0.39", "O 127 (GaZn3) 3.83 -3.04 -2.96 -2.91 -3.04 0.18", "O 106 (GaZn2) 3.84 -4.45 -4.50 -4.31 -4.67 0.88", "O 111 (InZn3) 3.86 -2.65 -1.65 -1.58 -1.75 0.49", "O 92 (Ga3) 3.90 4.50 4.41 4.15 4.57 0.53"]}, "run_times": ["r²SCAN ground state, with core levels and field gradients, in VASP, 2 runs (154 to 155 atoms): 492 to 494 s each on 16 vCPUs (AMD EPYC).", "LAK ground state, with core levels and field gradients, in VASP (155 atoms): 858 s on 16 vCPUs (AMD EPYC).", "HSE06 ground state, with core levels and field gradients, in VASP (155 atoms): 3,765 s on 16 vCPUs (AMD EPYC)."]}